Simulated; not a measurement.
{"material": "amorphous Sn₅₇Ga₂₃Ge₂₀ oxide", "nominal_atomic_percent": {"Ga": 7.97, "Ge": 6.93, "O": 65.34, "Sn": 19.76}, "how_its_cells_were_made": "The learned potential PET-MAD-S 1.6 cooled 6 melts of about 101 atoms (starting temperature 3200 to 3500 K) at 70 to 76 K/ps, with its pressure corrected to DFT's, to 45% of their starting temperature, and then to 300 K in a few ps. VASP, in r²SCAN+rVV10 without spin, then relaxed each glass's atoms and volume at 0 K. Springs kept the hot anions from pairing. So fast a quench leaves more disorder than a real glass has, and the composition may really crystallise or unmix.", "cell": "Number 6 of 6. One cell's values scatter about the glass's.", "atoms_in_the_cell": {"Ga": 8, "Ge": 7, "O": 66, "Sn": 20}, "structure": {"method": "A learned potential's quench, last relaxed in r²SCAN+rVV10 by our DFT code.", "cubic_cell_side_angstrom": 10.883, "positions_angstrom": {"Ga": [[9.0, 2.3, 9.18], [4.03, 6.93, 3.04], [6.19, 10.4, 5.3], [3.24, 4.39, 1.12], [6.0, 1.53, 8.2], [8.88, 4.8, 3.73], [1.24, 2.44, 10.22], [4.87, 3.15, 6.11]], "Ge": [[0.44, 5.83, 1.84], [4.74, 9.98, 8.43], [2.68, 1.04, 7.21], [6.84, 3.82, 10.34], [4.42, 1.56, 0.08], [6.69, 7.64, 7.62], [10.34, 6.26, 7.63]], "O": [[10.27, 9.77, 2.53], [5.41, 8.39, 0.31], [6.68, 6.41, 8.87], [9.85, 4.92, 1.9], [3.46, 6.16, 0.17], [10.61, 3.27, 9.34], [6.65, 2.53, 6.74], [5.91, 5.43, 4.44], [5.64, 7.75, 3.2], [4.22, 1.97, 7.45], [5.11, 8.32, 8.58], [7.67, 9.06, 7.79], [0.67, 7.26, 2.85], [1.69, 2.16, 8.17], [6.16, 5.16, 0.26], [8.01, 3.97, 5.2], [1.03, 5.3, 7.89], [2.92, 0.92, 5.4], [2.52, 7.68, 6.52], [3.23, 4.23, 5.85], [0.64, 6.46, 0.22], [10.6, 9.38, 8.56], [2.64, 2.68, 3.13], [4.3, 5.25, 2.38], [8.21, 2.86, 0.07], [8.82, 0.96, 1.95], [1.19, 9.15, 4.55], [9.86, 0.42, 4.76], [7.6, 3.84, 2.51], [1.06, 10.85, 6.79], [4.9, 10.39, 3.95], [0.92, 9.54, 0.5], [1.63, 7.81, 9.18], [5.15, 0.27, 9.64], [5.51, 7.6, 6.17], [3.3, 8.5, 2.3], [9.61, 4.79, 7.05], [5.45, 4.76, 6.92], [3.04, 10.3, 8.05], [10.8, 7.58, 6.53], [9.95, 0.72, 9.81], [3.05, 6.43, 4.5], [5.59, 2.61, 9.85], [7.77, 3.87, 8.83], [0.17, 1.98, 0.92], [2.75, 1.38, 10.56], [3.82, 6.01, 8.48], [1.75, 4.8, 2.31], [7.26, 9.76, 2.05], [5.1, 2.59, 4.26], [9.5, 2.12, 7.16], [1.92, 0.21, 3.01], [0.49, 5.31, 4.83], [9.14, 9.26, 10.76], [9.79, 3.05, 3.72], [2.13, 4.06, 10.5], [9.69, 6.82, 9.11], [4.61, 0.44, 1.54], [5.62, 10.68, 7.04], [7.68, 0.94, 8.79], [0.84, 2.6, 5.52], [4.55, 2.99, 1.28], [7.79, 6.6, 6.55], [7.35, 0.83, 4.56], [7.5, 9.13, 4.85], [8.68, 6.58, 3.81]], "Sn": [[6.98, 7.14, 4.6], [9.36, 2.88, 1.74], [8.51, 10.36, 3.42], [10.22, 0.03, 0.8], [8.77, 10.16, 8.95], [8.71, 2.09, 5.31], [1.18, 7.18, 4.95], [2.14, 5.85, 9.54], [7.44, 4.62, 7.01], [5.18, 6.74, 10.17], [4.0, 6.15, 6.44], [5.73, 4.05, 3.0], [10.76, 8.14, 10.21], [0.25, 3.34, 7.35], [3.81, 1.13, 3.42], [0.97, 0.41, 4.83], [1.41, 9.18, 2.47], [5.36, 9.39, 2.01], [1.38, 8.98, 7.52], [1.87, 3.97, 4.36]]}}, "density": {"method": "The volume that VASP's r²SCAN+rVV10 gave after the learned potential's quench.", "known_error": "It was 4% from the measured density (root mean square) in 45 oxide glasses and dense films.", "g_per_cm3": 5.79}, "thermal_conductivity": {"method": "Calculated by the harmonic theory of Allen and Feldman, in r²SCAN+rVV10 without spin, by our plane-wave PAW DFT code. That relaxed the cell's atoms again at its volume, to 0.003 eV/Å, and found its force constants by perturbation theory, at 500 eV and Γ. They were interpolated to 4×4×4 wavevectors, with the long-ranged forces of the Born charges. A mode's diffusivity sums its couplings to the others by the heat flux, and we gave that sum's delta function a Gaussian's standard deviation of 1.1 meV, which is four spacings of the lower half of the modes. The modes have Bose–Einstein statistics, and the structure is frozen at every temperature. Anharmonicity, the long free paths of sound waves, any electrons' heat and a film's interfaces are left out.", "known_error": "It usually reads low, and it failed its check on films. For about 55 bulk oxide glasses at room temperature, it gave a median 0.8 of the measured value, and 0.65 to 1.1 for eight in ten. About a quarter of those were measured as diffusivities, which we multiplied by our own heat capacities. For 19 oxide and nitride films the median was 0.8 too, but that range was 0.5 to 1.6, and it predicted the changes between one laboratory's films no better than assuming none. In–Zn and In–Ga–Zn oxides read 0.45 to 0.75, and no oxide of Hf or Zr could be checked. Other temperatures are nearly unchecked, and the cold values can be much lower still, as Si₃N₄'s was at 100 K.", "at_300_k_w_per_m_k": 0.765, "along_x_y_and_z_at_300_k_w_per_m_k": [0.709, 0.843, 0.743], "by_temperature_w_per_m_k": {"100 K": 0.413, "150 K": 0.554, "200 K": 0.65, "250 K": 0.717, "300 K": 0.765, "400 K": 0.824, "500 K": 0.857, "600 K": 0.876}}, "dielectric_response": {"method": "Perturbation theory in r²SCAN+rVV10 by our DFT code, on a shifted 2×2×2 mesh, with the ions' part from the harmonic modes at Γ. One soft mode can dominate that part in a cell.", "known_error": "These weren't themselves checked against measurements. In 356 oxide cells both constants were a median 2% above those of a method in VASP, whose static constant erred by about 25% against measured oxides. That one was 1.6 to 1.8 times too high for five of nine films with much La or Zr, and only 0.4 to 0.6 of the four highest measured constants, those of Nb₂O₅, SrTa₂O₆, LaLuO₃ and a bismuth borate.", "electronic_dielectric_constant": 3.87, "static_dielectric_constant": 12.5, "mean_born_charges_e": {"Ga": 3.12, "Ge": 3.62, "O": -1.99, "Sn": 4.06}}, "run_times": ["r²SCAN+rVV10 relaxation, perturbation theory with a field and Allen–Feldman sums in our DFT code (101 atoms): 628 s on 16 vCPUs (AMD EPYC)."]}